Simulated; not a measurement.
{"material": "amorphous SiO₂", "defect": "Rh in place of Si", "method": "These results are calculated by density functional theory, in the hybrid HSE06 unless a key names another functional. The film is modelled by 6 periodic cells, with no surface, which were chosen from 12 for a low energy, a wide gap and few dangling bonds. First the learned potential PET-MAD-S 1.6 quenched them from the melt at about 80 K/ps, with springs to keep hot anions from pairing. r²SCAN then aged each by keeping whichever of over 100 local disturbances lowered it, and r²SCAN+rVV10 relaxed it to zero stress. Plain r²SCAN then relaxed its atoms once more. Each site is a random Si atom of a cell. The film only relaxes about the defect, and isn't melted or annealed with it, so an impurity that was there during growth may be bonded otherwise. Our plane-wave PAW DFT code relaxed each charge at fixed volume and spin, first in r²SCAN (500 eV) from distorted starts and from the neighbouring charges' structures, and then in HSE06 (450 eV) from the best of those, at the k-point (¼, ¼, ¼), with Γ too for the band edges. Spin–orbit coupling and zero-point motion are left out. Charged cells have Kumagai and Oba's correction, and vertical levels that of Gake et al., both in our own code, with the film's dielectric constants from perturbation theory in r²SCAN, at Γ in one to three of its cells.", "known_error": "In our tests, mostly on vacancies, H and main-group guests in oxides and nitrides, a site's thermodynamic level in HSE06 moved by 0.05 eV in VASP at the same structures (root mean square), by 0.2 in a cell four times as large, and by 0.2 with 60% more starts, which moved a mean of six sites by 0.1. Most hardly moved, and a few by 1 eV or more. Those starts moved HSE06's vertical levels by 0.4 eV, and formation energies in both HSE06 and r²SCAN by 0.2, apart from two sites in Si₃N₄. Where we compared them, HSE06's gaps of such cells lay from about 1.5 eV under measured ones (SiO₂ and AlN) to about 1 over (Nb₂O₅), so whether a level near an edge is in a real film's gap isn't settled.", "check_against_measurements": "In HSE06, eleven vertical levels in amorphous oxides were 0.9 eV from measured absorption, photoemission and detrapping energies (root mean square), which misses our bar of 0.6, though an absorption also has the attraction that these leave out. The error in a change was 1.2 eV, against 2.1 for predicting none. HSE06's thermodynamic levels in two silicate glasses failed against redox potentials in melts: under 80% of pairs were in order, and changes were worse than predicting none. A melt compensates each charge and these cells don't, and the errors follow the defect's charge, by about 1 eV for each unit.", "warnings": ["Some of these results are doubtful; see the notes after them."], "definitions": "A level is the Fermi level at which two relaxed charges are equal in energy, whatever barrier lies between them. A vertical level keeps the atoms of its first charge, and has no attraction between electron and hole. Each method's edges are its own highest filled and lowest empty levels of the same cell with nothing added. They can be tail states, and they and the film's own traps can lie on the miscoordinated atoms that a fast quench leaves. U is the level at which a charge gains an electron less that at which it loses one. It is given only at sites where every carrier is on or beside the defect, and the spin on the Rh changes in both steps with no bond between anions made or broken, so its mean needn't be the difference of the mean levels. A carrier counts as spread if under about half of it lies in a sphere of 15 atoms' volume. So small a cell can't hold a shallow, hydrogen-like state. A state with no unpaired electron is spin-restricted. Each method has its own state of each charge, which is the lowest that it found, except that one with a spread carrier has to be 0.7 eV lower to count, and one with a carrier trapped elsewhere 0.5 eV. Charges that weren't tried can be lower, as the film itself can trap further carriers. A bond is any contact within 0.45 Å of the covalent radii's sum that no third atom bridges at over 80°. Formation energies have the Fermi level at the method's own valence edge, and exchange atoms with fcc Rh and Si. They leave out what the glass itself gained, where undoing the defect shows a gain. If the Rh held all the change, its formal valence would be the charge plus 4. An atom's spin or share is that in its Voronoi cell.", "charges_tried": ["+1", "0", "−1", "−2"], "charges_left_out_as_too_large_for_the_cell": ["−3"], "site": "2 of 6", "place_angstrom": [7.3, 4.45, 5.26], "bonds_of_the_Si_that_was_there_in_r2scan": "O at 1.59, O at 1.62, O at 1.62, O at 1.63 Å", "the_host_cells_atoms_by_number_of_bonds_in_r2scan": {"O": {"2": 72}, "Si": {"4": 36}}, "structure_before_relaxing_made_from_the_r2scan_host": {"lattice_angstrom": [[11.727, 0.015, -0.007], [0.015, 11.403, 0.171], [-0.007, 0.171, 11.573]], "positions_angstrom": {"O1": [3.82, 2.45, 1.67], "O2": [4.86, 1.62, 11.24], "O3": [5.85, 9.45, 1.54], "O4": [7.17, 10.68, 3.38], "O5": [0.85, 3.22, 7.81], "O6": [8.36, 8.76, 2.03], "O7": [6.43, 3.31, 5.99], "O8": [9.11, 4.17, 11.43], "O9": [11.18, 3.27, 10.03], "O10": [3.22, 9.47, 1.35], "O11": [8.32, 3.77, 4.19], "O12": [1.16, 5.36, 11.24], "O13": [7.91, 1.78, 7.53], "O14": [8.79, 6.46, 0.84], "O15": [11.63, 5.28, 2.88], "O16": [5.78, 6.83, 11.23], "O17": [3.09, 5.37, 9.44], "O18": [7.32, 2.04, 10.7], "O19": [3.64, 5.29, 0.4], "O20": [8.17, 5.28, 6.36], "O21": [9.35, 11.15, 6.89], "O22": [2.46, 0.52, 0.26], "O23": [4.16, 6.84, 4.23], "O24": [1.59, 3.27, 2.78], "O25": [9.71, 1.6, 11.51], "O26": [4.35, 0.02, 2.32], "O27": [10.11, 4.2, 7.78], "O28": [1.82, 3.36, 5.32], "O29": [9.74, 2.1, 5.67], "O30": [3.39, 2.97, 7.4], "O31": [10.5, 1.63, 8.13], "O32": [2.71, 7.66, 7.98], "O33": [7.91, 6.12, 9.99], "O34": [2.26, 5.29, 6.94], "O35": [10.15, 9.5, 11.03], "O36": [11.37, 3.28, 1.02], "O37": [10.45, 6.17, 10.46], "O38": [9.48, 6.71, 3.33], "O39": [6.07, 1.78, 3.05], "O40": [0.41, 8.67, 6.94], "O41": [2.91, 10.07, 10.35], "O42": [8.49, 11.21, 10.05], "O43": [2.39, 10.21, 7.74], "O44": [5.48, 5.63, 2.1], "O45": [10.49, 5.0, 5.21], "O46": [3.56, 0.79, 8.89], "O47": [9.61, 8.83, 5.98], "O48": [8.69, 1.38, 3.32], "O49": [3.83, 4.37, 3.79], "O50": [10.86, 8.05, 1.54], "O51": [5.88, 4.16, 11.47], "O52": [2.65, 8.63, 5.55], "O53": [0.72, 6.24, 8.84], "O54": [0.58, 7.9, 10.9], "O55": [0.8, 9.96, 0.5], "O56": [4.88, 9.89, 8.46], "O57": [7.2, 9.56, 7.13], "O58": [11.51, 7.32, 4.8], "O59": [6.25, 5.4, 4.52], "O60": [7.83, 11.16, 0.94], "O61": [7.63, 8.71, 10.56], "O62": [7.03, 0.81, 5.27], "O63": [10.34, 6.71, 7.13], "O64": [10.8, 2.86, 3.47], "O65": [5.33, 1.24, 7.14], "O66": [3.54, 1.84, 4.09], "O67": [5.32, 2.93, 9.14], "O68": [4.46, 9.29, 3.81], "O69": [5.12, 8.33, 6.26], "O70": [9.31, 9.15, 8.58], "O71": [6.15, 7.63, 8.66], "O72": [2.7, 3.19, 10.94], "Si73": [8.33, 0.85, 11.11], "Si74": [0.28, 6.41, 10.38], "Si75": [0.06, 3.68, 2.53], "Si76": [5.88, 2.74, 10.65], "Si77": [4.47, 9.85, 2.3], "Si78": [10.8, 6.07, 4.03], "Si79": [5.82, 8.86, 7.63], "Si80": [11.47, 8.79, 0.22], "Si81": [9.37, 1.3, 7.03], "Si82": [6.67, 1.8, 6.49], "Si83": [3.46, 10.57, 8.91], "Si84": [10.33, 3.1, 11.4], "Si85": [8.88, 9.63, 10.06], "Si86": [6.84, 7.34, 10.1], "Si87": [11.11, 3.1, 8.43], "Si88": [3.4, 1.83, 0.23], "Si89": [8.82, 9.66, 7.13], "Si90": [2.02, 8.8, 7.04], "Si91": [7.33, 9.98, 1.93], "Si92": [4.92, 5.55, 3.63], "Si93": [2.36, 10.31, 0.25], "Si94": [4.12, 8.26, 4.99], "Si95": [10.93, 7.91, 6.2], "Si96": [4.49, 1.52, 2.82], "Si97": [7.23, 0.81, 3.68], "Si98": [9.41, 2.56, 4.17], "Si99": [9.04, 5.75, 11.09], "Si100": [2.69, 3.24, 3.97], "Si101": [2.24, 6.15, 8.3], "Si102": [2.64, 4.81, 10.9], "Si103": [4.38, 2.0, 8.19], "Si104": [9.36, 7.51, 1.93], "Si105": [5.25, 5.38, 0.51], "Si106": [9.77, 5.28, 6.65], "Si107": [2.07, 3.68, 6.87], "Rh108": [7.3, 4.45, 5.26]}}, "gap_in_hse06_ev": 7.51, "gap_in_r2scan_ev": 6.36, "levels": [{"charges": "+1/0", "above_valence_edge_in_hse06_ev": 1.65, "below_conduction_edge_in_hse06_ev": 5.86, "above_valence_edge_in_r2scan_ev": 1.08}, {"charges": "0/−1", "above_valence_edge_in_hse06_ev": 3.72, "below_conduction_edge_in_hse06_ev": 3.8, "above_valence_edge_in_r2scan_ev": 3.12}, {"charges": "−1/−2", "above_valence_edge_in_hse06_ev": 6.16, "below_conduction_edge_in_hse06_ev": 1.36, "above_valence_edge_in_r2scan_ev": 5.37}], "vertical_levels": [{"from_charge": "+1", "to_charge": "0", "above_valence_edge_in_hse06_ev": 3.16, "below_conduction_edge_in_hse06_ev": 4.35}, {"from_charge": "0", "to_charge": "+1", "above_valence_edge_in_hse06_ev": 0.38, "below_conduction_edge_in_hse06_ev": 7.13}, {"from_charge": "0", "to_charge": "−1", "above_valence_edge_in_hse06_ev": 4.97, "below_conduction_edge_in_hse06_ev": 2.54}, {"from_charge": "−1", "to_charge": "0", "above_valence_edge_in_hse06_ev": 2.58, "below_conduction_edge_in_hse06_ev": 4.93}, {"from_charge": "−1", "to_charge": "−2", "above_valence_edge_in_hse06_ev": 7.47, "below_conduction_edge_in_hse06_ev": 0.04}, {"from_charge": "−2", "to_charge": "−1", "above_valence_edge_in_hse06_ev": 4.54, "below_conduction_edge_in_hse06_ev": 2.97}], "u_by_charge_in_hse06_ev": {"0": 2.07, "−1": 2.44}, "states_in_hse06": [{"charge": "+1", "unpaired_electrons": 0, "carriers": "on or beside the defect", "lowest_of_the_charges_tried_at_fermi_levels": "below 1.65 eV", "formation_energy_in_r2scan_ev": 8.82, "correction_included_in_hse06_ev": 0.59, "bonds_of_the_added_Rh": "O at 1.79, O at 1.81, O at 1.82, O at 1.85, O at 2.51 Å", "other_minima": [{"uncorrected_energy_over_this_in_hse06_ev": 0.11, "unpaired_electrons": 2}, {"uncorrected_energy_over_this_in_hse06_ev": 0.18, "unpaired_electrons": 0}, {"uncorrected_energy_over_this_in_hse06_ev": 0.39, "unpaired_electrons": 2}, {"uncorrected_energy_over_this_in_hse06_ev": 0.81, "unpaired_electrons": 4}, {"uncorrected_energy_over_this_in_hse06_ev": 0.91, "unpaired_electrons": 4}, {"uncorrected_energy_over_this_in_hse06_ev": 1.13, "unpaired_electrons": 4}], "unpaired_electrons_tried_in_either_method": [0, 2, 4], "starts": {"HSE06": 11, "r²SCAN": 17}, "largest_force_ev_per_angstrom": 0.017, "relaxed_positions_of_atoms_that_moved_over_0.15_angstrom": {"O5": [0.66, 3.21, 7.73], "O7": [6.15, 3.21, 5.79], "O11": [8.3, 3.87, 3.73], "O13": [7.58, 1.76, 7.53], "O20": [8.14, 5.51, 6.46], "O21": [9.21, 11.35, 6.69], "O27": [10.05, 4.37, 7.91], "O29": [9.15, 2.53, 5.7], "O30": [3.21, 3.0, 7.67], "O31": [10.22, 1.8, 8.05], "O45": [10.36, 5.07, 5.28], "O47": [9.67, 9.0, 5.92], "O59": [6.22, 5.55, 4.64], "O62": [6.82, 0.71, 5.24], "O63": [10.33, 6.87, 7.15], "O65": [5.01, 1.27, 7.03], "O70": [9.39, 9.39, 8.49], "Si81": [9.08, 1.45, 6.99], "Si82": [6.41, 1.68, 6.43], "Si89": [8.82, 9.81, 7.04], "Si106": [9.79, 5.43, 6.76], "Rh108": [7.45, 4.32, 5.26]}}, {"charge": "0", "unpaired_electrons": 1, "carriers": "on or beside the defect", "lowest_of_the_charges_tried_at_fermi_levels": "above 1.65 eV and below 3.72 eV", "formation_energy_in_r2scan_ev": 9.9, "bonds_of_the_added_Rh": "O at 1.86, O at 1.87, O at 1.90, O at 1.90, O at 2.38 Å", "atoms_with_most_spin": [{"atom": "Rh108", "spin": 0.63}, {"atom": "O7", "spin": 0.13, "from_the_added_atom_angstrom": 1.9, "bonds": "Si at 1.61, Rh at 1.90 Å"}, {"atom": "O20", "spin": 0.12, "from_the_added_atom_angstrom": 1.9, "bonds": "Si at 1.61, Rh at 1.90 Å"}], "other_minima": [{"uncorrected_energy_over_this_in_hse06_ev": 0.22, "unpaired_electrons": 3}, {"uncorrected_energy_over_this_in_hse06_ev": 1.06, "unpaired_electrons": 5}], "unpaired_electrons_tried_in_either_method": [1, 3, 5], "starts": {"HSE06": 4, "r²SCAN": 18}, "largest_force_ev_per_angstrom": 0.021, "relaxed_positions_of_atoms_that_moved_over_0.15_angstrom": {"O1": [3.69, 2.38, 1.68], "O3": [5.82, 9.54, 1.42], "O5": [0.79, 3.03, 7.8], "O7": [5.7, 3.11, 5.64], "O13": [7.78, 2.38, 6.92], "O20": [8.24, 5.61, 6.53], "O21": [8.86, 11.38, 7.03], "O26": [4.22, -0.05, 2.4], "O27": [10.26, 4.41, 7.79], "O29": [9.92, 2.01, 5.56], "O30": [3.36, 2.81, 7.51], "O31": [10.15, 1.85, 8.14], "O32": [2.69, 7.62, 7.83], "O34": [2.23, 5.15, 7.03], "O39": [5.99, 1.71, 2.92], "O40": [0.47, 8.86, 6.83], "O45": [10.48, 5.15, 5.24], "O46": [3.64, 0.69, 9.03], "O47": [9.69, 9.15, 5.96], "O52": [2.71, 8.75, 5.47], "O57": [7.19, 9.4, 7.12], "O58": [11.45, 7.48, 4.72], "O59": [6.16, 5.56, 4.71], "O62": [6.76, 0.68, 5.17], "O63": [10.43, 6.95, 7.1], "O64": [10.65, 2.97, 3.33], "O65": [5.41, 1.11, 7.34], "O68": [4.61, 9.15, 3.73], "O70": [9.36, 9.3, 8.54], "Si81": [9.2, 1.52, 6.9], "Si82": [6.37, 1.77, 6.26], "Si95": [10.95, 8.13, 6.13], "Si106": [9.84, 5.51, 6.7], "Si107": [2.05, 3.55, 6.94], "Rh108": [7.17, 4.31, 5.67]}}, {"charge": "−1", "unpaired_electrons": 2, "carriers": "on or beside the defect", "lowest_of_the_charges_tried_at_fermi_levels": "above 3.72 eV and below 6.16 eV", "formation_energy_in_r2scan_ev": 13.01, "correction_included_in_hse06_ev": 0.31, "bonds_of_the_added_Rh": "O at 1.90, O at 1.91, O at 1.93, O at 1.94 Å", "atoms_with_most_spin": [{"atom": "Rh108", "spin": 1.47}, {"atom": "O59", "spin": 0.14, "from_the_added_atom_angstrom": 1.9, "bonds": "Si at 1.59, Rh at 1.90 Å"}, {"atom": "O20", "spin": 0.13, "from_the_added_atom_angstrom": 1.9, "bonds": "Si at 1.59, Rh at 1.94 Å"}, {"atom": "O7", "spin": 0.11, "from_the_added_atom_angstrom": 1.9, "bonds": "Si at 1.60, Rh at 1.93 Å"}], "other_minima": [{"uncorrected_energy_over_this_in_hse06_ev": 0.13, "unpaired_electrons": 0}, {"uncorrected_energy_over_this_in_hse06_ev": 0.25, "unpaired_electrons": 0}, {"uncorrected_energy_over_this_in_hse06_ev": 0.58, "unpaired_electrons": 4}], "unpaired_electrons_tried_in_either_method": [0, 2, 4], "starts": {"HSE06": 6, "r²SCAN": 29}, "largest_force_ev_per_angstrom": 0.029, "relaxed_positions_of_atoms_that_moved_over_0.15_angstrom": {"O7": [5.98, 3.2, 5.61], "O11": [8.61, 3.49, 4.84], "O13": [7.95, 2.08, 7.17], "O20": [8.36, 5.88, 6.35], "O21": [9.04, 11.12, 7.22], "O23": [3.75, 6.96, 4.08], "O29": [10.07, 1.5, 5.54], "O31": [10.36, 1.72, 8.13], "O32": [2.62, 7.67, 7.85], "O40": [0.42, 8.91, 6.82], "O45": [10.65, 5.11, 5.22], "O46": [3.7, 0.74, 8.95], "O49": [3.68, 4.44, 3.8], "O52": [2.65, 8.89, 5.52], "O57": [7.14, 9.33, 7.08], "O58": [11.51, 7.47, 4.68], "O59": [5.82, 5.85, 4.82], "O63": [10.64, 6.83, 7.1], "O69": [5.0, 8.21, 6.27], "O70": [9.23, 9.01, 8.61], "Si79": [5.75, 8.71, 7.61], "Si82": [6.6, 1.88, 6.27], "Si92": [4.7, 5.69, 3.71], "Si95": [10.99, 8.05, 6.12], "Si98": [9.54, 2.36, 4.27], "Si106": [9.88, 5.48, 6.62], "Rh108": [7.2, 4.67, 5.36]}}, {"charge": "−2", "unpaired_electrons": 3, "carriers": "on or beside the defect", "lowest_of_the_charges_tried_at_fermi_levels": "above 6.16 eV", "formation_energy_in_r2scan_ev": 18.38, "correction_included_in_hse06_ev": 1.5, "bonds_of_the_added_Rh": "O at 2.04, O at 2.10, O at 2.10, O at 2.12 Å", "atoms_with_most_spin": [{"atom": "Rh108", "spin": 2.4}, {"atom": "O59", "spin": 0.14, "from_the_added_atom_angstrom": 2.0, "bonds": "Si at 1.55, Rh at 2.04 Å"}, {"atom": "O20", "spin": 0.13, "from_the_added_atom_angstrom": 2.1, "bonds": "Si at 1.56, Rh at 2.10 Å"}, {"atom": "O7", "spin": 0.12, "from_the_added_atom_angstrom": 2.1, "bonds": "Si at 1.55, Rh at 2.10 Å"}], "other_minima": [{"uncorrected_energy_over_this_in_hse06_ev": 0.08, "unpaired_electrons": 1}], "unpaired_electrons_tried_in_either_method": [1, 3], "starts": {"HSE06": 3, "r²SCAN": 22}, "largest_force_ev_per_angstrom": 0.028, "relaxed_positions_of_atoms_that_moved_over_0.15_angstrom": {"O5": [0.76, 2.98, 7.76], "O7": [5.94, 3.27, 5.8], "O9": [11.24, 3.12, 10.08], "O11": [8.75, 3.89, 3.67], "O13": [7.7, 1.93, 7.38], "O15": [11.51, 5.15, 3.03], "O20": [8.19, 5.58, 6.84], "O21": [9.16, 11.25, 6.85], "O23": [3.75, 6.96, 4.08], "O27": [10.28, 4.38, 7.99], "O30": [3.3, 2.94, 7.55], "O31": [10.22, 1.73, 8.13], "O32": [2.69, 7.61, 7.74], "O34": [2.02, 5.19, 6.98], "O39": [6.12, 1.74, 2.89], "O40": [0.43, 8.83, 6.81], "O44": [5.34, 5.68, 2.06], "O45": [10.4, 5.07, 5.42], "O52": [2.67, 8.91, 5.48], "O53": [0.75, 6.45, 8.91], "O54": [0.64, 7.85, 11.12], "O59": [6.04, 6.01, 4.52], "O62": [6.87, 0.8, 5.21], "O63": [10.5, 6.86, 7.23], "O64": [11.03, 2.53, 3.53], "Si78": [10.68, 6.0, 4.14], "Si81": [9.16, 1.42, 6.95], "Si82": [6.43, 1.9, 6.34], "Si92": [4.79, 5.75, 3.63], "Si106": [9.74, 5.45, 6.89], "Rh108": [7.41, 4.63, 5.13]}}], "notes_on_the_results": {"warnings": ["HSE06 often shares a hole between two O in silica, as at five of our six sites of Al there, where spin resonance finds it on one."]}}